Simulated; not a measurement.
{"property": "core-level binding energies and their shifts (XPS)", "surface": "amorphous SiO₂ with 4.1 OH per nm²", "species": "SiF2 (silicon difluoride), after a reaction on the surface. Its Si is bonded to 1 O and 1 Si of the surface. It has gone into one of the slab's bonds. Within the slab 1 Si–O bond opened.", "structure_from": "r²SCAN+rVV10 in our DFT code relaxed it, after a search with a learned potential. That search was for the whole adsorbate and met this product on the way, so other products may lie lower, and the barrier to it wasn't calculated. In that functional it lies at -1.83 eV from the clean slab and the free adsorbate.", "series": ["Core levels of the products of the adsorption of SiF2 on hydroxylated amorphous oxides, changing the oxide", "Core levels of the products of the adsorption of SiF2 on hydroxylated SiO₂, changing its form and face", "Core levels of the products of the adsorption of SiF2 on the metals, nitrides and oxides that meet in selective deposition, changing the surface"], "slab": "The slab was cut from a glass that the learned potential PET-MAD-S 1.6 quenched from the melt, and that r²SCAN+rVV10 relaxed to zero stress. Its lower part is held, and the cut bonds there are capped with H or OH. That potential chose which silanols to condense, and annealed the top, and r²SCAN+rVV10 then chose among several forms. Here its cell has 60 O, 30 Si, 12 H and 2 F in all, on 1.45 nm², which makes 0.69 of the added species per nm². This is one patch of 1.5 nm² of one glass, whose sites differ from each other and from other patches'. It has strained small rings, and hollows about 5 Å deep. The clean face is metastable, as a rearranged form of a slab of 101 atoms lies about 1.6 eV lower in r²SCAN+rVV10.", "definition": "A binding energy is the energy that takes one electron out of that atom's core shell, with the other electrons relaxed and the nuclei held, as in the main line of an X-ray photoelectron spectrum (XPS). It counts from the clean face's vacuum level, with the substrate's own lines held where they are on the clean face, as spectra are aligned in practice. A measured spectrum counts from the sample's Fermi level, and so lies several eV lower, so it's the distances between the lines here, the substrate's included, that compare with one. A shift is this line less the other, so that a positive one is a higher binding energy. Its initial-state part is the change in the depth of the shell's Kohn–Sham level without a hole, and its final-state part is the rest, which is negative where the hole is better screened. Satellites, multiplets and vibrations are left out.", "method": "Plane-wave PAW DFT in VASP 6.6.1, in r²SCAN, HSE06 and PBEsol, all on that one structure, with a cutoff of 450 eV, real-space projectors, Gaussian smearing of 0.05 eV, the Γ point, and the Coulomb kernel cut off across the vacuum. The PAW files are O, Si_GW, H and F. Each energy is the difference of two self-consistent total energies, with and without the hole (ΔSCF). The hole is spherical and has no spin, and the rest of the core is frozen. The runs have no spin. The electron leaves the slab. Our own classical correction turns the thin slab, with a hole in every cell, into a thick solid with one hole. It treats the hole as a charge in a layered dielectric (after Komsa and Pasquarello, Phys. Rev. Lett. 110, 095505, 2013), whose permittivity is the slab's own answer to a field in r²SCAN. With a hole the bands' fillings are held, with few or no empty bands, so VASP's warnings of too few bands and of their order are expected. The energy is minimised until a step gains under 3 meV, or for at most 16 steps (twice, if those still gain over 30), in PBEsol from the ground state's orbitals, and then in each other functional from the last one's. That aims at the state which grows out of the ground state, though where the hole pulls an empty level down, electrons can drift into it. Charges are Bader's, from critic2, and count the hole's own. They're only a rough guide to a shift, since a hole makes its atom's basin swell, and the border between two atoms of one element moves easily. So a species' gain of Bader electrons overstates what the hole draws from the slab, most of all where its atom is bonded to the surface. A bond here is a distance within about 0.4 Å of the sum of two covalent radii.", "scale": "The calculation gives only differences, so each functional is made to match one measured line of each element, which no shift depends on: Si 2p3/2 at 107.1 eV in SiH4 gas (our estimate from the 107.3 eV that Ozaki et al., 2016 give for Si 2p, which we take for the doublet's centre); F 1s at 694.31 eV in HF gas (as given by Beach, 1985); O 1s at 539.9 eV in H2O gas (as given by Ozaki et al., 2016).", "known_errors": "Our lab check was on OH, water and small molecules on oxides, half of them on TiO₂. r²SCAN missed 14 measured shifts between two lines of one element in one sample by 0.30 eV on average, or 11% of their mean size (HSE06 by 0.31 eV and PBEsol by 0.29 eV), and by 1.1 at most, and had the right sign in 14 of the 14 of 0.2 eV or more. It missed 4 distances between lines of unlike elements by 0.34 eV on average, or 0.16% (HSE06 by 0.26 eV and PBEsol by 0.53 eV), and by 0.5 at most. That met our own marks. It had no case like this one, with such a species on this sort of substrate, so these values' errors may be larger. On the molecules by which we chose the PAW files, r²SCAN's shifts differed on average from those of all-electron PySCF, whose whole core relaxes, by 0.18 eV for Si (7%; 6 molecules; 0.11 eV in the final-state part alone), 0.03 eV for F (3%; 8 molecules; 0.01 eV in the final-state part alone) and 0.03 eV for O (2%; 8 molecules; 0.05 eV in the final-state part alone). In tests on a few insulators and semiconductors, a line moved by 0.03 eV on average and 0.16 at most with the holes twice as far apart, at the same coverage (21 holes, in PBEsol); by 0.03 eV on average and 0.10 at most with a thicker slab (9 holes, in PBEsol); by 0.01 eV on average and 0.08 at most with a finer k-mesh (15 holes, in PBEsol); by 0.03 eV on average and 0.13 at most with a cutoff of 600 eV and exact projectors (9 holes, in r²SCAN). Between our thin slabs of one compound, the distance of the substrate's own lines from each other varies by up to about 0.4 eV (0.7 in SrTiO₃). No shift of a surface species from a free molecule was checked against measurements, and such a one also has the error of the face's vacuum level. The lines are for this coverage, and include the field of the species in the other cells. In three PBEsol tests outside metals, a quarter of the coverage moved a line by 0.14 to 0.37 eV, or 14 to 27% of the species' change to the vacuum level. A line also depends on its structure: bonds 0.02 Å shorter moved one molecule's Hf 4f by 0.22 eV.", "substrate": {"about": "Its own lines are of a hole on one atom near the clean slab's middle, which is only 5 Å under its outermost atoms, moved by their initial-state shifts to the mean of that element's atoms there.", "binding_energy_eV": {"Si 2p3/2": {"r²SCAN": 108.86, "HSE06": 108.91, "PBEsol": 108.59}, "O 1s": {"r²SCAN": 538.2, "HSE06": 538.17, "PBEsol": 538.16}}, "standard_deviation_of_those_atoms'_levels_in_r²SCAN_eV": {"Si": 0.18, "O": 0.16}, "electronic_permittivity_in_the_slab's_middle_in_r²SCAN": 2.3, "change_of_the_vacuum_level_from_the_clean_face's_in_r²SCAN_eV": 0.55}, "lines": [{"line": "Si 2p3/2", "atom": "Si1", "which_is": "Si in F2Si, bonded to 2 F, and to O and Si of the surface", "atoms_like_it_with_itself": 1, "bond_lengths_ang": {"F": [1.58, 1.58], "surface O": [1.63], "surface Si": [2.32]}, "height_over_the_clean_face's_outermost_heavy_atom_ang": 0.2, "binding_energy_eV": {"r²SCAN": 108.5, "HSE06": 108.63, "PBEsol": 108.33}, "shifts": [{"from": "the substrate's own line", "eV": {"r²SCAN": -0.36, "HSE06": -0.28, "PBEsol": -0.26}, "initial-state_part_in_r²SCAN_eV": -0.55, "final-state_part_in_r²SCAN_eV": 0.19}, {"from": "free SiF2's Si bonded to 2 F", "eV": {"r²SCAN": -1.7, "HSE06": -1.72, "PBEsol": -1.86}, "initial-state_part_in_r²SCAN_eV": -0.02, "final-state_part_in_r²SCAN_eV": -1.68}], "in_r²SCAN": {"bader_charge_without_and_with_the_hole_e": [2.34, 2.22], "species'_gain_of_bader_electrons_with_the_hole": 0.85, "correction_for_the_hole's_images_already_included_eV": 2.34}}, {"line": "F 1s", "atom": "F2", "which_is": "F in F2Si, bonded to Si", "atoms_like_it_with_itself": 2, "bond_lengths_ang": {"Si": [1.58]}, "height_over_the_clean_face's_outermost_heavy_atom_ang": 1.5, "binding_energy_eV": {"r²SCAN": 692.34, "HSE06": 692.31, "PBEsol": 692.27}, "shifts": [{"from": "free SiF2's F bonded to Si", "eV": {"r²SCAN": -0.88, "HSE06": -0.8, "PBEsol": -0.94}, "initial-state_part_in_r²SCAN_eV": -0.26, "final-state_part_in_r²SCAN_eV": -0.62}], "in_r²SCAN": {"bader_charge_without_and_with_the_hole_e": [-0.83, 0.0], "species'_gain_of_bader_electrons_with_the_hole": 0.54, "correction_for_the_hole's_images_already_included_eV": 2.47}}, {"line": "Si 2p3/2", "atom": "Si3", "which_is": "surface Si bonded to 3 O, and to Si of the species", "atoms_like_it_with_itself": 1, "bond_lengths_ang": {"O": [1.62, 1.64, 1.64], "species Si": [2.32]}, "height_over_the_clean_face's_outermost_heavy_atom_ang": -1.5, "binding_energy_eV": {"r²SCAN": 107.97, "HSE06": 108.08, "PBEsol": 107.82}, "shifts": [{"from": "the substrate's own line", "eV": {"r²SCAN": -0.89, "HSE06": -0.84, "PBEsol": -0.77}, "initial-state_part_in_r²SCAN_eV": -0.73, "final-state_part_in_r²SCAN_eV": -0.16}], "in_r²SCAN": {"bader_charge_without_and_with_the_hole_e": [2.54, 2.15], "correction_for_the_hole's_images_already_included_eV": 2.21}}, {"line": "O 1s", "atom": "O4", "which_is": "surface O bonded to Si, and to Si of the species", "atoms_like_it_with_itself": 1, "bond_lengths_ang": {"Si": [1.62], "species Si": [1.63]}, "height_over_the_clean_face's_outermost_heavy_atom_ang": -0.2, "binding_energy_eV": {"r²SCAN": 538.12, "HSE06": 538.12, "PBEsol": 538.12}, "shifts": [{"from": "the substrate's own line", "eV": {"r²SCAN": -0.09, "HSE06": -0.05, "PBEsol": -0.05}, "initial-state_part_in_r²SCAN_eV": -0.21, "final-state_part_in_r²SCAN_eV": 0.12}], "in_r²SCAN": {"bader_charge_without_and_with_the_hole_e": [-1.6, -0.89], "correction_for_the_hole's_images_already_included_eV": 2.29}}], "agreement_of_the_functionals": {"shifts_whose_sign_they_agree_on": 4, "shifts_whose_sign_they_disagree_on": 0, "other_shifts_within_0.1_eV_of_zero_in_one_or_more": 1, "their_mean_span": "0.11 eV, or 14% of the shifts' mean size"}, "clean_face's_top_atoms'_binding_energies_in_r²SCAN_eV": ["O bonded to H and Si, 0.0 Å deep: 537.80", "O bonded to H and Si, 0.4 Å deep: 538.92", "Si bonded to 4 O, 1.7 Å deep: 108.88", "O bonded to 2 Si, 2.8 Å deep: 538.15"], "structure": {"about": "In Å, with z along the outward normal. The atoms with lines are numbered, and the rest of the species and the slab's nearest atoms follow.", "cell_ang": [[12.048, 0.0, 0.0], [-0.184, 12.041, 0.0], [0.0, 0.0, 22.0]], "atoms": ["Si1 0.00 0.00 0.00", "F2 -0.86 0.04 1.32", "Si3 -1.30 -0.76 -1.77", "O4 0.40 1.53 -0.38", "F 1.29 -0.84 0.33", "O -2.56 0.25 -1.63", "Si 0.96 1.96 -1.84", "O -0.62 -0.62 -3.25", "O -1.87 -2.29 -1.55", "H -1.53 -3.04 -2.05", "O 1.54 0.57 -2.51", "O 2.11 3.06 -1.66", "O -0.20 2.66 -2.73", "H -3.61 -2.01 -0.77", "Si -4.15 -0.13 -1.68", "Si 0.94 -0.44 -3.65", "O -4.39 -1.42 -0.73", "O -4.39 -0.53 -3.26"]}, "run_times": ["the ground state of a slab in VASP, in PBEsol and then r²SCAN and then HSE06, with its answer to a field (104 atoms): 841 s on 16 vCPUs (AMD EPYC).", "a core hole of a slab in VASP, in PBEsol and then r²SCAN and then HSE06, 4 runs (104 atoms): 360 to 503 s each on 16 vCPUs (AMD EPYC, Intel Xeon)."]}